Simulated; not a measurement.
{"formula": "ScV2O6", "space_group": "Cm", "property": "spontaneous polarisation and its reversal", "method": {"name": "r²SCAN+U (U = 1 eV on V), with a search for a non-polar structure from which the Berry phase could be followed, at 0 K", "program": "The DFT code, with our own scripts for that search", "known_error": "The search can miss a real ferroelectric, as in our tests it did NaNO₂, which reverses by turning its groups."}, "notes": ["The remaining notes are on the crystal's structure and ground state.", "r²SCAN+U can choose the wrong magnetic order, or give one to a crystal that really has none.", "A U can give moments to a compound with one d electron that really has none, as it does the metal SrVO₃, and VO₂, whose ions really pair."], "caution": "The crystal's structure or ground state is in some doubt; see the notes after the results.", "values": {"spontaneous_polarisation_μC_per_cm2": null, "switching_barrier_upper_bound_meV_per_atom": null, "polar_well_depth_upper_bound_meV_per_atom": null, "ideal_switching_field_upper_bound_MV_per_cm": null}, "structure": {"cell": {"a": 10.081, "b": 3.49, "c": 6.942, "beta": 100.02}, "sites": [["Sc", "2a", 0, 0, 0], ["V", "2a", 0.2388, 0, 0.6653], ["V", "2a", 0.7427, 0, 0.3027], ["O", "2a", 0.0961, 0, 0.7479], ["O", "2a", 0.196, 0, 0.3746], ["O", "2a", 0.3691, 0, 0.8595], ["O", "2a", 0.6008, 0, 0.0916], ["O", "2a", 0.7717, 0, 0.5945], ["O", "2a", 0.8867, 0, 0.2185]], "relaxed_in": "r²SCAN+U (U = 1 eV on V)", "starting_structure": "a calculated one from the Alexandria database"}, "ground_state": {"method": "r²SCAN+U", "program": "dft", "energy_above_hull_meV_per_atom": 54, "magnetic_order": "ferromagnetic", "kind_of_order_is_decided_in_this_method": false}, "notes_on_the_results": {"notes": ["No polarisation is given. It would be the change from a non-polar structure that lies halfway between the crystal and a copy with its whole polarisation reversed. No such structure was found in the crystal's own cell that the atoms could reach by moving directly, without colliding, by up to 1.2 Å each and 0.56 Å as a root mean square. A non-polar structure that leads to no such copy may still lie within those distances. Routes that move the atoms far, as a large turn of a group does, or that shear the cell much, as sliding layers do, aren't tried. Nor are those in which spins turn over, or electrons hop between atoms.", "The remaining notes are on the crystal's structure and ground state.", "The magnetic order is undecided, since the lowest states are too close to rank with confidence."]}}